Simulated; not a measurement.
{"formula": "BaAu4Si2", "space_group": "Cmmm", "property": "Bader charges", "method": {"name": "r²SCAN, with Bader's analysis of the density", "program": "our DFT code", "known_error": "In our tests on over 100 crystals, our DFT code's and VASP's mean charges of an element differed by 0.01 e in the median, and by about 0.3 e at most, in perchlorates, where our DFT code's match a calculation with all the electrons."}, "notes": ["A Bader charge is not an oxidation state: in a salt it's usually smaller, and in an alloy it also counts how the atoms share the space.", "Our own script averages the atoms' charges, and gives any maximum of the density on a bond between two like atoms of a non-metal or metalloid to those atoms.", "Electrons between the atoms, as in an electride, count as an atom's unless the density has a maximum there.", "The values leave out spin–orbit coupling."], "structure": {"cell": {"a": 4.567, "b": 13.489, "c": 4.637}, "sites": [["Ba", "2a", 0, 0, 0], ["Au", "4i", 0, 0.3232, 0], ["Au", "4j", 0, 0.1804, 0.5], ["Si", "4j", 0, 0.4007, 0.5]], "relaxed_in": "r²SCAN", "starting_structure": "a calculated one from the Alexandria database"}, "values": {"mean_charges_e": {"Ba": 1.32, "Au": -0.54, "Si": 0.41}, "mean_basin_volumes_Å3": {"Ba": 23.4, "Au": 21.9, "Si": 16.0}}, "ground_state": {"method": "r²SCAN", "program": "our DFT code", "energy_above_hull_meV_per_atom": 83, "magnetic_order": "none"}, "run_times": {"this_property": ["Our DFT code, r²SCAN single point with Bader charges (7 atoms, 648 k-points): 23 s on 4 vCPUs (AMD EPYC)."]}}